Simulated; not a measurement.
{"formula": "ScTi2Al3", "space_group": "Imma", "property": "magnetic moments under pressure", "method": {"name": "r²SCAN, from cells of slightly less and more volume with the shape and atoms relaxed, at 0 K", "program": "dft", "known_error": "In our tests of r²SCAN on three strongly magnetic metals, the net moment's fall with pressure was within 12% of the measured one in two of them, but three times too small in YFe₂, and in 29 crystals whose d ln m/d ln V was 1 or more, another meta-GGA found no magnetic order in half, and typically differed by a factor of two in the rest."}, "notes": ["The remaining notes are on the crystal's structure and ground state.", "r²SCAN can give a metal moments that are too large, or that the real one lacks, and can choose the wrong order."], "structure": {"cell": {"a": 4.052, "b": 8.364, "c": 12.162}, "sites": [["Sc", "4e", 0, 0.25, 0.1634], ["Ti", "4e", 0, 0.25, 0.5022], ["Ti", "4e", 0, 0.25, 0.834], ["Al", "4a", 0, 0, 0], ["Al", "8h", 0, 0.0085, 0.6654]], "relaxed_in": "r²SCAN", "starting_structure": "a calculated one from the Alexandria database"}, "values": {"log_moment_slope_with_log_volume": 1.66, "hydrostatic_bulk_modulus_GPa": 101}, "ground_state": {"method": "r²SCAN", "program": "dft", "energy_above_hull_meV_per_atom": 25, "magnetic_order": "antiferromagnetic"}, "notes_on_the_results": {"notes": ["With 2% less and more volume (steps of 0.02 in ln V), and the shape and atoms relaxed, in the same magnetic order, the pressure changes by +2.11 and −1.95 GPa, which is a bulk modulus of 101 GPa. Each 1% of volume changes a by 0.34%, b by 0.32% and c by 0.34%.", "The integral of the spin density's size, which is 0.33 μB per atom, changes by −3.27% when squeezed and by +3.38% when stretched, so d ln m/d ln V is 1.66."]}, "run_times": {"this_property": ["r²SCAN relaxation in a fixed cell, 6 runs (24 atoms, 216 k-points, spin-polarised): from 27 s (2 steps) to 1.8 min (3 steps) on 16 vCPUs, summing to 5.5 min."]}}